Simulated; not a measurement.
{"series": "Wet etching by H₃PO₄, with 3 further water molecules: Ge(GeH₃)–GeH₃, with H or OH on the centre", "what_changes": "the number of OH groups on the centre", "about": "These values are gathered from the members' own records, and the series may have further members that aren't given here. A pair of members is compared in the methods that have both. The methods disagree on it if two put it in opposite orders, each by more than any stated margin, and it's otherwise too close to tell if one is within that margin. Signs are counted likewise. A percentage is null where the mean size is within the margin. Agreement between methods doesn't show that they're right.", "quantities": [{"quantity": "the free-energy barrier at 25 °C, in kJ/mol, as the largest rise from the separate reactants, their complex or an intermediate", "methods_and_checks": ["Each cluster is a free molecule, whose name gives the bond that breaks after a dash, or as atoms 1 and 2 of its SMILES, and one step's rate isn't a film's etch rate. The functionals' values are def2-TZVPD single points by PySCF 2.15.1, in SMD water unless another continuum is named, on B3LYP-D4's structures, which a learned potential proposed, and with B3LYP-D4's vibrations. Any CCSD(T) is Psi4 1.11's DLPNO, with MP2's correction to the basis limit and ωB97M-V's solvation. The separate reactants are the cluster alone, and the etchant with its waters, each at 1 mol/L but for water, which is pure. Every method's barrier is along the path whose top is the lowest found by ωB97M-V, though it may start from a minimum beside that path, and every method's highest free energy is on that same path, which needn't be the lowest by the other methods. These calculations missed their check against measurements. ωB97M-V's barriers are 13 kJ/mol (17%) off on average for molecules in water, and order 49 of 53 clearly different pairs rightly, but its differences are about as far off as the measured ones are large. Against films' etch rates it's 27 kJ/mol (30%) off for Si, Ge and their compounds, and 44 (54%) too low for metals' oxides. It orders only 24 of 35 clear pairs of films rightly, and wrongly makes nitride faster than silica in dilute HF, and Ge slower than Si in H₂O₂."], "members": [{"member": "GeH₂(GeH₃)–GeH₃", "note": "Direct.", "ωB97M-V": 169.1, "PBE0-D3(BJ)": 168.2, "r²SCAN-D4": 166.1, "LC-ωPBE-D3(BJ)": 180.6, "ωB97M-V in C-PCM": 182.2}, {"member": "Ge(GeH₃)(OH)₂–GeH₃", "note": "Associative.", "ωB97M-V": 143.1, "PBE0-D3(BJ)": 133.8, "r²SCAN-D4": 129.5, "LC-ωPBE-D3(BJ)": 156.0, "ωB97M-V in C-PCM": 143.9}], "agreement": {"margin": 4.0, "all methods": {"on_each_member's_sign": {"agree": 2, "disagree": 0}, "on_each_pair's_order": {"agree": 1, "disagree": 0}}, "PBE0-D3(BJ) against ωB97M-V": {"on_each_member's_sign": {"agree": 2, "disagree": 0}, "on_each_pair's_order": {"agree": 1, "disagree": 0}, "mean_difference": -5.1, "mean_absolute_difference_as_percent_of_the_mean_size": 3.3, "mean_absolute_difference_in_changes_between_members_as_percent_of_their_mean_size": 32.3}, "r²SCAN-D4 against ωB97M-V": {"on_each_member's_sign": {"agree": 2, "disagree": 0}, "on_each_pair's_order": {"agree": 1, "disagree": 0}, "mean_difference": -8.3, "mean_absolute_difference_as_percent_of_the_mean_size": 5.3, "mean_absolute_difference_in_changes_between_members_as_percent_of_their_mean_size": 40.8}, "LC-ωPBE-D3(BJ) against ωB97M-V": {"on_each_member's_sign": {"agree": 2, "disagree": 0}, "on_each_pair's_order": {"agree": 1, "disagree": 0}, "mean_difference": 12.2, "mean_absolute_difference_as_percent_of_the_mean_size": 7.8, "mean_absolute_difference_in_changes_between_members_as_percent_of_their_mean_size": 5.4}, "ωB97M-V in C-PCM against ωB97M-V": {"on_each_member's_sign": {"agree": 2, "disagree": 0}, "on_each_pair's_order": {"agree": 1, "disagree": 0}, "mean_difference": 6.95, "mean_absolute_difference_as_percent_of_the_mean_size": 4.5, "mean_absolute_difference_in_changes_between_members_as_percent_of_their_mean_size": 47.3}}}, {"quantity": "the path's highest free energy above the separate reactants at 25 °C, in kJ/mol", "methods_and_checks": ["Each cluster is a free molecule, whose name gives the bond that breaks after a dash, or as atoms 1 and 2 of its SMILES, and one step's rate isn't a film's etch rate. The functionals' values are def2-TZVPD single points by PySCF 2.15.1, in SMD water unless another continuum is named, on B3LYP-D4's structures, which a learned potential proposed, and with B3LYP-D4's vibrations. Any CCSD(T) is Psi4 1.11's DLPNO, with MP2's correction to the basis limit and ωB97M-V's solvation. The separate reactants are the cluster alone, and the etchant with its waters, each at 1 mol/L but for water, which is pure. Every method's barrier is along the path whose top is the lowest found by ωB97M-V, though it may start from a minimum beside that path, and every method's highest free energy is on that same path, which needn't be the lowest by the other methods. These calculations missed their check against measurements. ωB97M-V's barriers are 13 kJ/mol (17%) off on average for molecules in water, and order 49 of 53 clearly different pairs rightly, but its differences are about as far off as the measured ones are large. Against films' etch rates it's 27 kJ/mol (30%) off for Si, Ge and their compounds, and 44 (54%) too low for metals' oxides. It orders only 24 of 35 clear pairs of films rightly, and wrongly makes nitride faster than silica in dilute HF, and Ge slower than Si in H₂O₂."], "members": [{"member": "GeH₂(GeH₃)–GeH₃", "ωB97M-V": 169.1, "PBE0-D3(BJ)": 168.2, "r²SCAN-D4": 166.1, "LC-ωPBE-D3(BJ)": 180.6, "ωB97M-V in C-PCM": 182.2}, {"member": "Ge(GeH₃)(OH)₂–GeH₃", "ωB97M-V": 143.1, "PBE0-D3(BJ)": 133.8, "r²SCAN-D4": 129.5, "LC-ωPBE-D3(BJ)": 156.0, "ωB97M-V in C-PCM": 143.9}], "agreement": {"margin": 4.0, "all methods": {"on_each_member's_sign": {"agree": 2, "disagree": 0}, "on_each_pair's_order": {"agree": 1, "disagree": 0}}, "PBE0-D3(BJ) against ωB97M-V": {"on_each_member's_sign": {"agree": 2, "disagree": 0}, "on_each_pair's_order": {"agree": 1, "disagree": 0}, "mean_difference": -5.1, "mean_absolute_difference_as_percent_of_the_mean_size": 3.3, "mean_absolute_difference_in_changes_between_members_as_percent_of_their_mean_size": 32.3}, "r²SCAN-D4 against ωB97M-V": {"on_each_member's_sign": {"agree": 2, "disagree": 0}, "on_each_pair's_order": {"agree": 1, "disagree": 0}, "mean_difference": -8.3, "mean_absolute_difference_as_percent_of_the_mean_size": 5.3, "mean_absolute_difference_in_changes_between_members_as_percent_of_their_mean_size": 40.8}, "LC-ωPBE-D3(BJ) against ωB97M-V": {"on_each_member's_sign": {"agree": 2, "disagree": 0}, "on_each_pair's_order": {"agree": 1, "disagree": 0}, "mean_difference": 12.2, "mean_absolute_difference_as_percent_of_the_mean_size": 7.8, "mean_absolute_difference_in_changes_between_members_as_percent_of_their_mean_size": 5.4}, "ωB97M-V in C-PCM against ωB97M-V": {"on_each_member's_sign": {"agree": 2, "disagree": 0}, "on_each_pair's_order": {"agree": 1, "disagree": 0}, "mean_difference": 6.95, "mean_absolute_difference_as_percent_of_the_mean_size": 4.5, "mean_absolute_difference_in_changes_between_members_as_percent_of_their_mean_size": 47.3}}}, {"quantity": "the free energy of the whole reaction with the neutral reagent, between separate molecules with no explicit water at 25 °C, in kJ/mol", "methods_and_checks": ["Each cluster is a free molecule, whose name gives the bond that breaks after a dash, or as atoms 1 and 2 of its SMILES, and one step's rate isn't a film's etch rate. The functionals' values are def2-TZVPD single points by PySCF 2.15.1, in SMD water unless another continuum is named, on B3LYP-D4's structures, which a learned potential proposed, and with B3LYP-D4's vibrations. Any CCSD(T) is Psi4 1.11's DLPNO, with MP2's correction to the basis limit and ωB97M-V's solvation. The separate reactants are the cluster alone, and the etchant with its waters, each at 1 mol/L but for water, which is pure.", "Against eight measured equilibria, ωB97M-V's net reactions are 28 kJ/mol (109%) too favourable for the four in which HF replaces a borate's OH, and 6 (47%) off on average for the rest."], "members": [{"member": "GeH₂(GeH₃)–GeH₃", "ωB97M-V": -7.4, "PBE0-D3(BJ)": 5.5, "r²SCAN-D4": -0.3, "LC-ωPBE-D3(BJ)": -5.1, "CCSD(T)": -0.8, "ωB97M-V in C-PCM": 5.0}, {"member": "Ge(GeH₃)(OH)₂–GeH₃", "ωB97M-V": -34.8, "PBE0-D3(BJ)": -23.5, "r²SCAN-D4": -32.6, "LC-ωPBE-D3(BJ)": -31.3, "CCSD(T)": -29.9, "ωB97M-V in C-PCM": -33.0}], "agreement": {"margin": 4.0, "all methods": {"on_each_member's_sign": {"agree": 1, "disagree": 1}, "on_each_pair's_order": {"agree": 1, "disagree": 0}}, "PBE0-D3(BJ) against ωB97M-V": {"on_each_member's_sign": {"agree": 1, "disagree": 1}, "on_each_pair's_order": {"agree": 1, "disagree": 0}, "mean_difference": 12.1, "mean_absolute_difference_as_percent_of_the_mean_size": 57.3, "mean_absolute_difference_in_changes_between_members_as_percent_of_their_mean_size": 5.8}, "r²SCAN-D4 against ωB97M-V": {"on_each_member's_sign": {"agree": 1, "disagree": 0, "too_close_to_tell": 1}, "on_each_pair's_order": {"agree": 1, "disagree": 0}, "mean_difference": 4.65, "mean_absolute_difference_as_percent_of_the_mean_size": 22.0, "mean_absolute_difference_in_changes_between_members_as_percent_of_their_mean_size": 17.9}, "LC-ωPBE-D3(BJ) against ωB97M-V": {"on_each_member's_sign": {"agree": 2, "disagree": 0}, "on_each_pair's_order": {"agree": 1, "disagree": 0}, "mean_difference": 2.9, "mean_absolute_difference_as_percent_of_the_mean_size": 13.7, "mean_absolute_difference_in_changes_between_members_as_percent_of_their_mean_size": 4.4}, "CCSD(T) against ωB97M-V": {"on_each_member's_sign": {"agree": 1, "disagree": 0, "too_close_to_tell": 1}, "on_each_pair's_order": {"agree": 1, "disagree": 0}, "mean_difference": 5.75, "mean_absolute_difference_as_percent_of_the_mean_size": 27.3, "mean_absolute_difference_in_changes_between_members_as_percent_of_their_mean_size": 6.2}, "ωB97M-V in C-PCM against ωB97M-V": {"on_each_member's_sign": {"agree": 1, "disagree": 1}, "on_each_pair's_order": {"agree": 1, "disagree": 0}, "mean_difference": 7.1, "mean_absolute_difference_as_percent_of_the_mean_size": 33.6, "mean_absolute_difference_in_changes_between_members_as_percent_of_their_mean_size": 38.7}}}]}